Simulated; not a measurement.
{"material": "amorphous Co₅₇P₁₆Nb₁₅B₁₂", "nominal_atomic_percent": {"B": 12.0, "Co": 57.0, "Nb": 15.0, "P": 16.0}, "how_its_cells_were_made": "The learned potential PET-OMat-S 1.0 cooled 4 melts of about 100 atoms (starting temperature 3100 to 3400 K) at 84 to 93 K/ps, with its pressure corrected to DFT's, to 45% of their starting temperature, and then to 300 K in a few ps. VASP, in r²SCAN at one k-point, with collinear spin from a ferromagnetic start, then relaxed each glass's atoms and volume at 0 K. So fast a quench leaves more disorder than a real glass has, and the composition may really crystallise or unmix.", "cell": "Number 2 of 4. One cell's values scatter about the glass's.", "atoms_in_the_cell": {"B": 12, "Co": 57, "Nb": 15, "P": 16}, "structure": {"method": "A learned potential's quench, relaxed in r²SCAN by VASP.", "cubic_cell_side_angstrom": 10.389, "positions_angstrom": {"B": [[8.73, 7.21, 0.99], [5.4, 1.53, 10.31], [1.16, 8.16, 10.16], [5.39, 8.02, 5.31], [6.1, 8.58, 3.84], [5.02, 5.79, 7.98], [4.18, 9.36, 8.58], [1.99, 0.24, 7.92], [6.61, 9.54, 1.37], [1.41, 1.04, 4.1], [8.66, 6.61, 9.58], [3.73, 7.99, 9.73]], "Co": [[2.07, 2.62, 0.02], [7.23, 10.06, 3.23], [8.47, 2.79, 7.01], [9.97, 6.08, 6.32], [5.09, 4.53, 3.8], [3.58, 1.28, 3.8], [3.95, 8.62, 6.61], [4.35, 2.78, 9.19], [7.59, 1.67, 4.74], [6.24, 6.88, 6.73], [5.33, 7.65, 8.8], [1.69, 1.79, 2.24], [3.47, 4.44, 7.8], [4.87, 7.08, 3.48], [6.64, 1.54, 8.67], [3.19, 6.79, 8.17], [4.24, 0.8, 7.4], [10.21, 5.97, 0.31], [2.29, 2.25, 8.15], [10.05, 1.56, 5.23], [7.36, 5.7, 0.6], [7.06, 7.66, 2.18], [5.73, 1.14, 1.81], [10.17, 2.61, 9.09], [1.55, 3.01, 4.34], [2.81, 9.01, 0.68], [9.63, 2.7, 2.85], [6.63, 3.85, 5.51], [8.66, 9.25, 1.36], [2.27, 8.9, 8.69], [2.33, 6.63, 0.27], [5.34, 10.33, 5.08], [5.95, 3.85, 7.81], [8.97, 8.22, 3.65], [1.52, 5.52, 4.91], [7.3, 8.78, 5.44], [8.44, 0.33, 6.91], [8.93, 5.8, 2.5], [5.54, 9.94, 10.11], [2.59, 7.87, 4.32], [0.06, 9.56, 7.92], [3.34, 0.6, 9.63], [9.32, 4.94, 8.47], [1.23, 4.57, 9.12], [7.23, 8.12, 10.02], [0.62, 6.93, 8.59], [9.01, 3.89, 0.63], [6.38, 3.33, 0.18], [3.71, 5.49, 1.92], [2.14, 9.83, 2.88], [0.64, 9.58, 4.75], [4.81, 9.39, 2.47], [4.98, 5.28, 9.96], [9.66, 8.33, 9.92], [7.02, 5.8, 8.7], [2.0, 1.07, 6.04], [5.03, 7.5, 0.84]], "Nb": [[6.26, 9.52, 7.5], [8.64, 7.75, 7.49], [1.38, 8.02, 6.42], [0.8, 0.11, 10.28], [4.04, 6.05, 5.73], [1.02, 4.51, 2.11], [7.34, 3.62, 2.63], [0.75, 3.5, 6.7], [0.56, 7.9, 2.05], [9.25, 4.08, 4.75], [9.96, 0.3, 2.71], [4.1, 3.01, 1.67], [7.16, 6.34, 4.46], [3.88, 2.9, 5.9], [7.98, 1.17, 0.62]], "P": [[8.04, 3.24, 9.15], [5.87, 5.64, 2.1], [3.37, 0.59, 1.47], [8.85, 10.09, 4.88], [6.23, 1.73, 6.52], [1.71, 5.65, 7.11], [3.12, 7.62, 2.26], [5.58, 2.27, 3.85], [2.97, 4.56, 0.03], [8.39, 9.95, 9.08], [3.08, 9.87, 5.03], [2.98, 4.51, 3.78], [10.19, 6.48, 4.14], [0.06, 2.29, 0.88], [0.08, 1.23, 7.43], [7.92, 5.24, 6.71]]}}, "density": {"method": "The volume that VASP's r²SCAN gave after the learned potential's quench.", "known_error": "Against 31 measured amorphous metals it was 3% high on average, and its root-mean-square error in a change was 9%.", "g_per_cm3": 7.97}}